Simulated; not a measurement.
{"formula": "Y2Au2Sn", "space_group": "P4_2/mnm", "property": "plasma frequency and Fermi velocity", "method": {"name": "r²SCAN", "program": "The DFT code and BoltzTraP2 26.3.1", "known_error": "In our tests on 28 metals, its plasma frequencies missed the measured ones by 13% in the median and were mostly too high, most of all in the magnets Fe and FeSn, at 1.7 and 2.6 times the measured."}, "notes": ["BoltzTraP2 interpolated the bands from 5355 irreducible k-points. The sums over the Fermi surface are at 300 K, without spin–orbit coupling. The plasma frequency is Drude's, unscreened. All electrons are taken to have one mean free path λ, which isn't calculated. Correlations that make electrons heavier are left out."], "caution": "The crystal's structure or ground state is in some doubt; see the notes after the results.", "structure": {"cell": {"a": 7.863, "c": 7.554}, "sites": [["Y", "4f", 0.1611, 0.1611, 0], ["Y", "4g", 0.3192, 0.6808, 0], ["Au", "8j", 0.3729, 0.3729, 0.2285], ["Sn", "4d", 0, 0.5, 0.25]], "relaxed_in": "r²SCAN", "starting_structure": "a calculated one from the Materials Project"}, "values": {"plasma_frequency_eV": 3.34, "rms_fermi_velocity_1e5_m_per_s": 5.46, "resistivity_times_mean_free_path_1e-16_ohm_m2": 26.3, "lowest_plasma_frequency_eV": 2.78, "highest_plasma_frequency_eV": 4.24, "resistivity_times_mean_free_path_along_best_axis_1e-16_ohm_m2": 15.6, "resistivity_times_mean_free_path_along_worst_axis_1e-16_ohm_m2": 40.1}, "ground_state": {"method": "r²SCAN", "program": "dft", "energy_above_hull_meV_per_atom": 40, "magnetic_order": "none"}, "notes_on_the_results": {"notes": ["The plasma frequency is 2.78 eV in the ab plane and 4.24 along c, with a root mean square of 3.34. On their own k-mesh, these sums have 0.33 states per eV and atom at the Fermi level.", "The resistivity times λ is 40.1 × 10⁻¹⁶ Ω m² in the ab plane and 15.6 along c, with a harmonic mean of 26.3.", "The remaining notes are on the crystal's structure and ground state.", "Learned potentials relaxed some other structures of this formula and put them higher, and DFT didn't calculate them, so one may still be lower."]}, "run_times": {"this_property": ["r²SCAN single point with band energies, 21 runs (20 atoms, 96 k-points): from 14 s (bands at 24 k-points) to 2.0 min (bands at 765 k-points) on 16 vCPUs (AMD EPYC), summing to 26 min.", "BoltzTraP2, band interpolation and Boltzmann transport, 6 runs (20 atoms, 9 bands): from 2 s (24 irreducible k-points) to 26 s (1,950 irreducible k-points) on 4 vCPUs (Intel Xeon), summing to 46 s.", "BoltzTraP2, band interpolation and Boltzmann transport (20 atoms, 9 bands, 5,355 irreducible k-points): 2.1 min on 32 vCPUs (Intel Xeon).", "Together these used 8.2 vCPU-hours."]}}